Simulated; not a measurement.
{"formula": "Mg2InSn2", "space_group": "P4/mbm", "property": "Mössbauer parameters", "of": {"nucleus": "119Sn"}, "method": {"name": "r²SCAN", "program": "dft", "known_error": "In our tests its isomer shifts missed 27 measured ones by 0.12 mm/s on average, and its splittings were typically a quarter off, and too large for tin(II)."}, "notes": ["The parameters are for atoms at rest. Velocities are for the γ ray of 23.87 keV. The splitting has the sign of eQVzz, for the excited level's tabulated quadrupole moment Q of −132 mb (Stone, IAEA, INDC(NDS)-0833, 2021).", "The isomer shift is against CaSnO₃ or SnO₂, from the density at the nucleus by a straight line that is fitted to the measured shifts of 27 sites. How well it ranks similar crystals hasn't been tested.", "Spin–orbit coupling is left out, which can move the gradients at and beside In and Sn. In our tests it moved some heavy elements' by next to nothing, and Bi's in Bi₂Se₃ by over half.", "Where the asymmetry is near 1, the signs and Vzz's axis say little.", "The remaining notes are on the crystal's structure and ground state.", "r²SCAN puts grey tin, the reference for Sn, about 0.1 eV per atom too far below white tin, the metal (against the real difference in Mehl et al., arXiv:2010.07168). So a metal's formation energy can be about 0.1 eV too high for each Sn atom, as our fit to measured intermetallics also finds, with a wide scatter. That changes its energy above the hull only where elemental Sn is a competing phase."], "values": {"sites": {"Sn": {"isomer_shift_mm_per_s": 2.28, "quadrupole_splitting_mm_per_s": -1.04, "Vzz_1e21_V_per_m2": 11.3, "asymmetry": 0.81, "Vzz_axis": "along c (towards a neighbouring Sn)"}}}, "structure": {"cell": {"a": 8.885, "c": 3.149}, "sites": [["Mg", "4g", 0.1338, 0.6338, 0], ["In", "2b", 0, 0, 0.5], ["Sn", "4h", 0.3377, 0.8377, 0.5]], "relaxed_in": "r²SCAN", "starting_structure": "a calculated one from the Alexandria database"}, "ground_state": {"method": "r²SCAN", "program": "dft", "energy_above_hull_meV_per_atom": 88, "magnetic_order": "none"}, "notes_on_the_results": {"notes": ["At Sn, a coarser mesh of k-points changes the quadrupole splitting by 0.05 mm/s.", "By Löwdin's projections, Sn's valence shell holds 1.65 s and 3.37 p electrons, of which the p orbital along the axis of Vzz holds 0.92 electrons, and the two across it 1.22 each on average. These counts move charge from anions to cations, so they compare only between sites with like neighbours, and to about 0.03 electron. In our tests such counts followed large changes of a gradient, but not always those of about 10%. In a few test crystals an s electron was worth about +3.6 mm/s of shift, and a p electron −0.4."]}, "run_times": {"this_property": ["r²SCAN single point with electric field gradients (10 atoms, 1,568 k-points): 17 s on 16 vCPUs (AMD EPYC).", "r²SCAN single point with electric field gradients (10 atoms, 700 k-points): 31 s on 4 vCPUs (AMD EPYC).", "r²SCAN single point (10 atoms, 352 k-points): 24 s on 4 vCPUs (AMD EPYC).", "Together these used 8.2 vCPU-minutes."]}}